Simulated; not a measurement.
{"formula": "C4H7ClN2Na2O4S", "space_group": "Imma", "property": "band gap under pressure", "method": {"name": "r²SCAN+rVV10, from cells of slightly less and more volume with the shape and atoms relaxed, at 0 K", "program": "dft", "known_error": "In our tests of r²SCAN on nine mostly stiff crystals without moments, the gap's dE/d ln V was on average 1.0 eV from the measured one and its dE/dP 7 meV per GPa, though a soft crystal's error per GPa can be many times that."}, "notes": ["The remaining notes are on the crystal's structure and ground state.", "The gap in r²SCAN+rVV10 is typically 20 to 30% too narrow, by our tests."], "structure": {"cell": {"a": 6.419, "b": 16.696, "c": 8.745}, "sites": [["Na", "8g", 0.25, 0.0061, 0.25], ["C", "4e", 0, 0.25, 0.0371], ["C", "4e", 0, 0.25, 0.3585], ["C", "8h", 0, 0.1773, 0.279], ["O", "8h", 0, 0.0812, 0.6475], ["O", "8h", 0, 0.1078, 0.3363], ["N", "8h", 0, 0.1816, 0.1198], ["H", "4e", 0, 0.25, 0.4821], ["H", "8h", 0, 0.0964, 0.539], ["H", "8h", 0, 0.1307, 0.7064], ["H", "8h", 0, 0.1284, 0.0616], ["S", "4e", 0, 0.25, 0.8459], ["Cl", "4a", 0, 0, 0]], "relaxed_in": "r²SCAN+rVV10", "starting_structure": "a measured one from the Crystallography Open Database"}, "values": {"gap_slope_with_pressure_meV_per_GPa": -83.8, "gap_slope_with_log_volume_eV": 2.08, "least_direct_gap_slope_with_log_volume_eV": 2.08, "hydrostatic_bulk_modulus_GPa": 24.8}, "ground_state": {"method": "r²SCAN+rVV10", "program": "dft", "energy_above_hull_meV_per_atom": 73, "band_gap_eV": 3.14, "magnetic_order": "none"}, "notes_on_the_results": {"notes": ["With 2% less and more volume (steps of 0.02 in ln V), and the shape and atoms relaxed, the pressure changes by +0.52 and −0.47 GPa, which is a bulk modulus of 24.8 GPa. Each 1% of volume changes a by 0.63%, b by 0.19% and c by 0.18%.", "The r²SCAN+rVV10 gap changes by −43 meV when squeezed and by +40 meV when stretched, so dE/d ln V is 2.08 eV and dE/dP is −83.8 meV per GPa.", "The gap stays direct, so the least direct gap has nearly the same slope."]}, "run_times": {"this_property": ["r²SCAN+rVV10 relaxation in a fixed cell, 6 runs (42 atoms, 96 k-points): from 19 s (3 steps) to 37 s (7 steps) on 16 vCPUs (AMD EPYC), summing to 2.6 min.", "r²SCAN+rVV10 single point with band energies, 3 runs (42 atoms, 24 k-points, bands at 25 k-points): 8 to 10 s each on 16 vCPUs (AMD EPYC), summing to 26 s.", "Together these used 49 vCPU-minutes."]}}